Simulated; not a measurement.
{"formula": "Y2Fe3Ir", "space_group": "P6_3/mmc", "property": "magnetic ground state among collinear orders", "method": {"name": "r²SCAN", "program": "dft", "known_error": "On metals of V to Ni other than oxides and halides in our tests, it told rightly whether a magnet has a net moment or is an antiferromagnet in 82 of 96, made strong magnets' net moments 14% too large on average, and gave moments to 13 of 22 that have no magnetic order. Its competing phases and elements may have used any of our builds. Put on one zero, their energies agreed within 0.13 meV per atom in nine of ten, but about one magnetic run in fifty ended in another state."}, "notes": ["The moments are spins alone, and a site's is that within a sphere whose radius is about 0.4 of its atom's shortest bond.", "The values with spin–orbit coupling rest on a further run, with no atom moved and the spins started along c. All the others leave it out.", "Moments that are too large can reverse the polarisation's sign, as they do in iron.", "r²SCAN puts the magnetic metals Cr, Fe and Co too low in energy beside many of their compounds, so one that has been made can seem unstable, most of all where that element is among its competing phases.", "In our tests r²SCAN made most magnetic metals' net moments too large, a few by over half. A weak moment can be several times too large, and even a large one may not be real."], "caution": "Some of these results are doubtful; see the notes after them.", "structure": {"cell": {"a": 5.198, "c": 8.809}, "sites": [["Y", "4f", "1/3", "2/3", 0.0629], ["Fe", "6h", 0.834, 0.668, 0.25], ["Ir", "2a", 0, 0, 0]], "relaxed_in": "r²SCAN", "starting_structure": "a guess, made by putting other elements into a structure that a learned potential had relaxed, and scaling its cell"}, "values": {"magnetic_order": "ferromagnetic", "kind_of_order_is_decided_in_this_method": true, "net_moment_μB_per_formula_unit": 6.85, "magnetisation_T": 0.77, "site_moments_μB": {"Y": -0.39, "Fe": 2.83, "Ir": 0.47}, "spin_polarisation_at_fermi_level_percent": -24, "with_spin_orbit": {"sizes_of_spin_moments_μB": {"Y": 0.39, "Fe": 2.82, "Ir": 0.45}, "net_spin_moment_μB_per_formula_unit": 6.84}, "without_it_on_the_same_k_points": {"sizes_of_spin_moments_μB": {"Y": 0.39, "Fe": 2.82, "Ir": 0.46}, "net_spin_moment_μB_per_formula_unit": 6.81}, "list_of_orders": [{"order": "parallel spins", "energy_meV_per_magnetic_atom": 0}, {"order": "spins opposed in none of the Fe–Fe pairs at 2.59 Å, none at 2.61 Å and half at 4.65 Å", "energy_meV_per_magnetic_atom": 55}, {"order": "spins opposed in 2/3 of the Fe–Fe pairs at 2.59 Å, none at 2.61 Å and 2/3 at 4.65 Å", "energy_meV_per_magnetic_atom": 99}, {"order": "spins opposed in none of the Fe–Fe pairs at 2.59 Å, none at 2.61 Å and all at 4.65 Å", "energy_meV_per_magnetic_atom": 101}]}, "ground_state": {"method": "r²SCAN", "program": "dft", "energy_above_hull_meV_per_atom": 99}, "notes_on_the_results": {"notes": ["By their coarse meshes of k-points, the list's energies can be several meV off.", "The polarisation is averaged over about 0.1 eV, and is negative since it favours the minority spin.", "The opposed moments on Y are too small to count in the order's name, and over 0.5 μB they would make it ferrimagnetic.", "This is the lowest state found from 11 collinear starts. The list's distances and energies, per Fe, are from rougher runs with fewer k-points, on the structure relaxed from parallel spins. With the two compared states relaxed and with the full k-points, the best other state lies 52 meV per Fe higher. The list leaves out further states, from +101 up."]}}